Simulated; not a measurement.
{"formula": "BaCd11", "space_group": "I4_1/amd", "property": "relaxed structure and formation energy", "method": {"name": "r²SCAN", "program": "dft", "known_error": "On alloys and other crystals with few anions or none in our tests, it missed measured formation enthalpies by 0.05 eV per atom and volumes by 1.5% on average. Its competing phases and elements may have used any of our builds. Put on one zero, their energies agreed within 0.13 meV per atom in nine of ten, but about one magnetic run in fifty ended in another state."}, "notes": ["A learned potential took the relaxation's first steps, and DFT finished it. No distortion of lower symmetry was looked for, except any that an order of spins or orbitals brings, so the crystal may be unstable against one.", "The hull is built from a list of measured and predicted phases of these elements, in the same method. Most of those were relaxed by a learned potential and then loosely by DFT, which in a few left the potential's cell as it was.", "The states at the Fermi level are averaged over about 0.1 eV.", "A label such as Cd1 counts that element's sites, in the structure's order.", "The formation energy is relative to bcc Ba and hcp Cd."], "caution": "Some of these results are doubtful; see the notes after them.", "values": {"formation_energy_eV_per_atom": -0.203, "energy_above_hull_meV_per_atom": 0, "cohesive_energy_eV_per_atom": 1.35, "band_gap_eV": 0.0, "states_at_fermi_level_per_eV_per_atom": 0.2, "unenhanced_sommerfeld_coefficient_mJ_per_K2_per_mol_of_atoms": 0.48, "density_g_per_cm3": 8.09, "volume_Å3_per_atom": 23.51, "magnetic_order": "none", "dimensions_of_bonding": 3, "is_polar": false, "nearest_neighbours_Å": {"Cd–Cd": 2.92, "Ba–Cd": 3.71}, "neighbours": {"Ba": "22 Cd at 3.71 to 4.19 Å", "Cd1": "12 Cd (4 at 3.16 and 8 at 3.26 Å) and 2 Ba at 3.89 Å", "Cd2": "10 Cd (4 at 2.96, 4 at 2.97 and 2 at 3.16 Å) and 2 Ba at 4.19 Å", "Cd3": "10 Cd at 2.92 to 3.40 Å and 2 Ba at 3.71 and 3.86 Å"}, "lowest_mixture_of_other_formulas": [{"formula": "BaCd13", "space_group": "Fm-3c", "share_of_atoms": 0.875, "formation_energy_eV_per_atom": -0.181, "structure_is_by_analogy": true}, {"formula": "BaCd5", "space_group": "P6/mmm", "share_of_atoms": 0.125, "formation_energy_eV_per_atom": -0.276, "structure_is_by_analogy": true}], "energy_above_that_mixture_meV_per_atom": -10}, "measured": ["Measured: density 8.15 g/cm³ (BaCd11 type, X-ray density, X-ray diffraction).", "Measured: density 8.2 g/cm³ (BaCd11 type, directly measured)."], "structure": {"origin_choice": 2, "cell": {"a": 12.045, "c": 7.777}, "sites": [["Ba", "4a", 0, 0.75, 0.125], ["Cd", "4b", 0, 0.25, 0.375], ["Cd", "8d", 0, 0, 0.5], ["Cd", "32i", 0.1213, 0.0447, 0.1767]], "relaxed_in": "r²SCAN", "before_relaxation": {"source": "a calculated one from the Materials Project", "space_group": "I4_1/amd", "origin_choice": 2, "cell": {"a": 12.077, "c": 7.776}, "sites": [["Ba", "4a", 0, 0.75, 0.125], ["Cd", "4b", 0, 0.25, 0.375], ["Cd", "8d", 0, 0, 0.5], ["Cd", "32i", 0.1212, 0.0446, 0.1771]]}}, "notes_on_the_results": {"notes": ["Learned potentials relaxed some other structures of this formula and put them higher, and DFT didn't calculate them, so one may still be lower. The nearest is in space group Pm-3m, and is estimated to lie about 10 meV per atom higher.", "The relaxed crystal is itself among the listed phases, one from the Materials Project, and the Materials Project or the COD lists a sample in its space group.", "No lower state came from starting with parallel spins."]}, "run_times": {"relaxation_and_ground_state": ["The learned potential PET-MAD, first guess at the structure, which DFT may not use (24 atoms): 10 s on 4 vCPUs (AMD EPYC).", "r²SCAN single point, 2 runs (24 atoms): 25 s (81 k-points, light settings) and 27 s (3×3×3 k-mesh, spin-polarised) on 4 vCPUs (AMD EPYC).", "r²SCAN single point, 3 runs (24 atoms): from 13 s (81 k-points, spin-polarised, light settings) to 17 s (160 k-points) on 16 vCPUs, summing to 44 s.", "r²SCAN relaxation (24 atoms, 96 k-points, 4 steps): 20 s on 16 vCPUs (AMD EPYC).", "r²SCAN single point with band energies (24 atoms, 96 k-points, bands at 50 k-points): 29 s on 16 vCPUs (AMD EPYC).", "Together these used 29 vCPU-minutes."]}}